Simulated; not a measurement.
{"formula": "C10H16BrCuN4S2", "space_group": "C2/c", "property": "band gap", "method": {"name": "HSE06, without phonons or spin–orbit coupling, but for the values that name the coupling", "program": "dft", "known_error": "In our tests on crystals of molecules or rare-gas atoms, HSE06's gap was 2 to 4.6 eV narrower than our G₀W₀'s and 3.8 narrower than one measured band gap, though 0.3 above one edge of absorption."}, "notes": ["Coordinates of k are in the reciprocal axes of the conventional cell.", "The remaining notes are on the crystal's structure and ground state.", "r²SCAN binds monovalent Cu in halides too weakly against divalent Cu and the metal, by 0.3 to 0.5 eV for each Cu atom in our tests against measurement. So it makes the real CuCl, CuBr and CuI unstable, and halides with less Cu too stable."], "values": {"band_gap_eV": 4.22, "gap_type": "direct", "valence_top_at": "Γ", "conduction_bottom_at": "Γ", "least_direct_gap_eV": 4.22, "band_gap_with_spin_orbit_eV": 4.2}, "structure": {"cell": {"a": 10.157, "b": 9.553, "c": 15.527, "beta": 101.83}, "sites": [["N", "8f", 0.0696, 0.1869, 0.0023], ["N", "8f", 0.2282, 0.1425, 0.1152], ["H", "8f", 0.0248, 0.3611, 0.5662], ["H", "8f", 0.0674, 0.1934, 0.6159], ["H", "8f", 0.1052, 0.4263, 0.7962], ["H", "8f", 0.1182, 0.0299, 0.9147], ["H", "8f", 0.1323, 0.2465, 0.5229], ["H", "8f", 0.1422, 0.2435, 0.788], ["H", "8f", 0.178, 0.4723, 0.4392], ["H", "8f", 0.2414, 0.3736, 0.7481], ["Cu", "4e", 0, 0.2583, 0.25], ["C", "8f", 0.0457, 0.2515, 0.5543], ["C", "8f", 0.1219, 0.2277, 0.086], ["C", "8f", 0.143, 0.0765, 0.9794], ["C", "8f", 0.1844, 0.3488, 0.7985], ["C", "8f", 0.242, 0.0487, 0.0503], ["S", "8f", 0.0677, 0.3629, 0.1416], ["Br", "4e", 0, 1.0079, 0.25]], "relaxed_in": "r²SCAN+rVV10", "starting_structure": "a measured one from the Crystallography Open Database"}, "ground_state": {"method": "r²SCAN+rVV10", "program": "dft", "energy_above_hull_meV_per_atom": 185, "band_gap_eV": 3.13, "magnetic_order": "none"}, "notes_on_the_results": {"notes": ["The valence bands are as high at a point near k = (0, 0.44, 0), to within 0.01 eV.", "The gap with spin–orbit coupling is HSE06's, less the 0.02 eV that the coupling takes from the gap in r²SCAN on this structure."]}, "run_times": {"this_property": ["HSE06 single point with band energies (68 atoms, 9 k-points, bands at 6 k-points): 40 s on 16 vCPUs (AMD EPYC).", "r²SCAN single point, 2 runs (68 atoms): 8 s (16 k-points) and 15 s (48 k-points) on 16 vCPUs (AMD EPYC).", "r²SCAN single point with band energies, 2 runs (68 atoms, 16 k-points): 18 s (bands at 15 k-points) and 33 s (bands at 52 k-points) on 16 vCPUs (Intel Xeon).", "r²SCAN+SOC single point with band energies (68 atoms, 16 k-points, with a search for the band edges over many further k-points): 19 s on 16 vCPUs (AMD EPYC).", "Together these used 35 vCPU-minutes.", "Of these, the runs added for a study of the band edges with spin–orbit coupling (methods run: r²SCAN, r²SCAN+SOC) used 25 vCPU-minutes.", "A calculation may also rest on runs that weren't added for it."]}}